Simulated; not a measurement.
{"formula": "BaSrHfSnO6", "space_group": "F-43m", "property": "electric field gradients and quadrupole couplings", "method": {"name": "r²SCAN", "program": "dft", "known_error": "In our tests on 74 crystals, 83 quadrupole couplings of various elements lay typically 10% from the measured ones, and within 25% four times in five, though small ones can be far off."}, "notes": ["The gradients are for atoms at rest. Vzz is the tensor's principal value of largest size. A coupling is the size of eQVzz/h, for the isotope's tabulated quadrupole moment Q (Stone, IAEA, INDC(NDS)-0833, 2021).", "Spin–orbit coupling is left out, which can move the gradients at and beside Hf and Sn. In our tests it moved some heavy elements' by next to nothing, and Bi's in Bi₂Se₃ by over half.", "The remaining notes are on the crystal's structure and ground state.", "The gap in r²SCAN is typically 20 to 30% too narrow, by our tests."], "structure": {"cell": {"a": 8.242}, "sites": [["Ba", "4a", 0, 0, 0], ["Sr", "4b", 0.5, 0.5, 0.5], ["Hf", "4c", 0.25, 0.25, 0.25], ["Sn", "4d", 0.75, 0.75, 0.75], ["O", "24g", -0.0008, 0.25, 0.25]], "relaxed_in": "r²SCAN", "starting_structure": "a calculated one from the Materials Project"}, "values": {"sites": {"Ba": {"Vzz_1e21_V_per_m2": 0.0}, "Sr": {"Vzz_1e21_V_per_m2": 0.0}, "Hf": {"Vzz_1e21_V_per_m2": 0.0}, "Sn": {"Vzz_1e21_V_per_m2": 0.0}, "O": {"Vzz_1e21_V_per_m2": 4.53, "asymmetry": 0.32, "Vzz_axis": "along ⟨100⟩ (along its bonds to Hf and Sn)", "isotope": "17O", "quadrupole_coupling_size_MHz": 2.8, "highest_NQR_line_MHz": 0.824}}}, "ground_state": {"method": "r²SCAN", "program": "dft", "energy_above_hull_meV_per_atom": 19, "magnetic_order": "none"}, "notes_on_the_results": {"notes": ["By Löwdin's projections, O's p orbital along the axis of Vzz holds 1.59 electrons, and the two across it 1.73 each on average. These counts move charge from anions to cations, so they compare only between sites with like neighbours, and to about 0.03 electron. In our tests an imbalance of under 0.2 electron followed the gradient poorly."]}, "run_times": {"this_property": ["r²SCAN single point with electric field gradients (10 atoms, 7×7×7 k-mesh): 9 s on 4 vCPUs (AMD EPYC).", "r²SCAN single point (10 atoms, 7×7×7 k-mesh): 12 s on 4 vCPUs (AMD EPYC).", "Together these used 84 vCPU-seconds."]}}